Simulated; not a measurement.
{"formula": "Nb2Ru3Sn", "space_group": "Cmmm", "property": "orbital make-up of the electronic states", "method": {"name": "r²SCAN, with Löwdin's projections of the states", "program": "our DFT code", "known_error": "In our tests on 61 crystals, our DFT code and VASP agreed within 0.05 eV on a centre and 1 point on a share nine times in ten, but another choice of orbitals often changes a share by 10 to 60% of itself, and typically moves a centre by 0.1 eV, or by 0.3 for an early metal's d and 0.7 for a metal's p."}, "notes": ["Our DFT code projects the states on free atoms' orbitals, made orthogonal by Löwdin's method, and our own script averages over energy, so counts and shares are approximate.", "A shell's centre is the mean energy of the middle 80% of its filled states, over all its element's atoms, and its marks are the means around their 10% and 90% points. Its count includes its share of the bonds, so a formally empty shell has one too.", "Energies are from the Fermi level, and states are counted down to −12 eV, or −17 for Nb 4d, Sn 5s and Sn 5p. A shell may have gaps between its marks, so its centre is a mean and needn't be a level. Weight in a distant band can pull a mark far out, and the centre too.", "Densities of states are of both spins, and are converged to about 5%, except beside narrow peaks and in dips. Those at the Fermi level are averaged over about 0.1 eV, so beside a steep edge they take in its tail.", "The rest of the states lies in shells that aren't named, such as most elements' outer s, or in no orbital, as between the atoms. Most metals' empty p shells aren't projected on, so their neighbours' counts and shares take in part of that weight.", "These states are calculated without spin–orbit coupling, which would split Sn 5p."], "values": {"filled_shells": {"Nb 4d": {"electrons_per_atom": 4.0, "centre_eV": -3.45, "lower_mark_eV": -5.4, "upper_mark_eV": -0.8}, "Ru 4d": {"electrons_per_atom": 7.4, "centre_eV": -3.18, "lower_mark_eV": -5.1, "upper_mark_eV": -1.3}, "Sn 5s": {"electrons_per_atom": 1.2, "centre_eV": -9.11, "lower_mark_eV": -10.6, "upper_mark_eV": -3.5}, "Sn 5p": {"electrons_per_atom": 2.7, "centre_eV": -4.62, "lower_mark_eV": -6.6, "upper_mark_eV": -1.8}}, "states_at_the_fermi_level_per_eV_per_atom": 0.87, "mean_states_per_eV_per_atom_in_ranges_from_the_fermi_level": {"−1.5 to 0 eV": 0.48, "−0.3 to 0 eV": 0.67, "0 to 0.3 eV": 1.18, "0 to 1.5 eV": 1.22}, "shares_at_the_fermi_level_percent": {"Ru 4d": 45, "Nb 4d": 43, "Sn 5s": 3, "Sn 5p": 3, "the rest": 6}, "states_at_the_fermi_level_per_eV_per_atom_of_its_element": {"Nb 4d": 1.13, "Ru 4d": 0.79, "Sn 5s": 0.15, "Sn 5p": 0.14}}, "structure": {"cell": {"a": 4.359, "b": 13.069, "c": 3.369}, "sites": [["Nb", "4i", 0, 0.3321, 0], ["Ru", "2c", 0.5, 0, 0.5], ["Ru", "4j", 0, 0.1696, 0.5], ["Sn", "2a", 0, 0, 0]], "relaxed_in": "r²SCAN", "starting_structure": "a calculated one from the Alexandria database"}, "ground_state": {"method": "r²SCAN", "program": "our DFT code", "energy_above_hull_meV_per_atom": 116, "magnetic_order": "none"}, "notes_on_the_results": {"notes": ["Within 1.5 eV of the Fermi level the density of states, per eV and atom and averaged over about 0.1 eV, is highest (1.45) at +0.75 eV. Within 1.5 eV of the Fermi level it is lowest (0.20) at −0.75 eV."]}, "run_times": {"this_property": ["Our DFT code, r²SCAN single point with density of states (6 atoms, 891 k-points, 4,864-point k-mesh for the density of states): 28 s on 16 vCPUs (AMD EPYC)."]}}